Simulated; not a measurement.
{"formula": "Ba2AuSn3", "space_group": "Fmmm", "property": "relaxed structure and formation energy", "method": {"name": "r²SCAN", "program": "dft", "known_error": "On alloys and other crystals with few anions or none in our tests, it missed measured formation enthalpies by 0.05 eV per atom and volumes by 1.5% on average. Its competing phases and elements may have used any of our builds. Put on one zero, their energies agreed within 0.13 meV per atom in nine of ten, but about one magnetic run in fifty ended in another state."}, "notes": ["A learned potential took the relaxation's first steps, and DFT finished it. No distortion of lower symmetry was looked for, except any that an order of spins or orbitals brings, so the crystal may be unstable against one.", "The values with spin–orbit coupling rest on a further run, with no atom moved. All the others leave it out.", "The hull is built from a list of measured and predicted phases of these elements, in the same method. Most of those were relaxed by a learned potential and then loosely by DFT, which in a few left the potential's cell as it was.", "In our tests the cohesive energies of 22 transition metals missed by 0.4 eV per atom on average, and a compound carries its elements' errors in proportion.", "The states at the Fermi level are averaged over about 0.1 eV.", "A label such as Ba1 counts that element's sites, in the structure's order.", "The formation energy is relative to bcc Ba, fcc Au and grey Sn.", "r²SCAN puts grey tin, the reference for Sn, about 0.1 eV per atom too far below white tin, the metal (against the real difference in Mehl et al., arXiv:2010.07168). So a metal's formation energy can be about 0.1 eV too high for each Sn atom, as our fit to measured intermetallics also finds, with a wide scatter. That changes its energy above the hull only where elemental Sn is a competing phase."], "structure": {"cell": {"a": 9.613, "b": 10.168, "c": 16.61}, "sites": [["Ba", "8f", 0.25, 0.25, 0.25], ["Ba", "8h", 0, 0.2465, 0], ["Au", "8i", 0, 0, 0.3333], ["Sn", "8i", 0, 0, 0.171], ["Sn", "16n", 0.2424, 0, 0.4146]], "relaxed_in": "r²SCAN", "before_relaxation": {"source": "a calculated one from the Open Quantum Materials Database", "space_group": "Fmmm", "cell": {"a": 9.688, "b": 10.122, "c": 16.759}, "sites": [["Ba", "8f", 0.25, 0.25, 0.25], ["Ba", "8h", 0, 0.2464, 0], ["Au", "8i", 0, 0, 0.3328], ["Sn", "8i", 0, 0, 0.1705], ["Sn", "16n", 0.2424, 0, 0.4146]]}}, "values": {"formation_energy_eV_per_atom": -0.763, "energy_above_hull_meV_per_atom": 0, "cohesive_energy_eV_per_atom": 3.64, "band_gap_eV": 0.0, "states_at_fermi_level_per_eV_per_atom": 0.22, "unenhanced_sommerfeld_coefficient_mJ_per_K2_per_mol_of_atoms": 0.51, "density_g_per_cm3": 6.77, "volume_Å3_per_atom": 33.82, "magnetic_order": "none", "formation_energy_with_spin_orbit_eV_per_atom": -0.768, "band_gap_with_spin_orbit_eV": 0.0, "states_at_fermi_level_with_spin_orbit_per_eV_per_atom": 0.22, "dimensions_of_bonding": 3, "is_polar": false, "nearest_neighbours_Å": {"Au–Sn": 2.69, "Ba–Sn": 3.73}, "neighbours": {"Ba1": "8 Sn (4 at 3.73 and 4 at 3.74 Å) and 4 Au at 3.76 Å", "Ba2": "10 Sn (4 at 3.75, 2 at 3.79 and 4 at 3.80 Å) and 2 Au at 3.78 Å", "Au": "3 Sn (2 at 2.69 and 1 at 2.70 Å) and 6 Ba (4 at 3.76 and 2 at 3.78 Å)", "Sn1": "1 Au at 2.70 Å, 2 Sn at 2.86 Å and 6 Ba (4 at 3.74 and 2 at 3.79 Å)", "Sn2": "1 Au at 2.69 Å, 2 Sn at 2.84 and 2.86 Å and 6 Ba (2 at 3.73, 2 at 3.75 and 2 at 3.80 Å)"}, "lowest_mixture_of_other_formulas": [{"formula": "Ba3Au2Sn4", "space_group": "C2/m", "share_of_atoms": 0.75, "formation_energy_eV_per_atom": -0.773, "structure_is_from": "Alexandria"}, {"formula": "BaSn2", "space_group": "P-3m1", "share_of_atoms": 0.25, "formation_energy_eV_per_atom": -0.696, "structure_is_from": "the Materials Project"}], "energy_above_that_mixture_meV_per_atom": -9}, "notes_on_the_results": {"notes": ["Learned potentials relaxed some other structures of this formula and put them higher, and DFT didn't calculate them. The nearest is in space group P-6m2, and is estimated to lie about 80 meV per atom higher.", "The relaxed crystal is itself among the listed phases, one from OQMD.", "No moments survive from a start with parallel spins.", "Its electrons could fill whole bands, but these overlap the next by at least 0.81 eV."]}, "run_times": {"relaxation_and_ground_state": ["The learned potential PET-MAD, first guess at the structure, which DFT may not use (12 atoms): 11 s on 4 vCPUs (AMD EPYC).", "r²SCAN single point, 4 runs (12 atoms): from 9 s (75 k-points, light settings) to 33 s (200 k-points) on 4 vCPUs (AMD EPYC), summing to 89 s.", "r²SCAN relaxation, 2 runs (12 atoms): 16 s (128 k-points, 5 steps) and 16 s (200 k-points, 4 steps) on 16 vCPUs (AMD EPYC).", "r²SCAN single point with band energies (12 atoms, 128 k-points, bands at 102 k-points): 20 s on 16 vCPUs (AMD EPYC).", "r²SCAN single point with density of states (12 atoms, 45 k-points, 360-point k-mesh for the density of states): 9 s on 16 vCPUs (AMD EPYC).", "r²SCAN+SOC single point with density of states (12 atoms, 45 k-points, 360-point k-mesh for the density of states): 32 s on 16 vCPUs (AMD EPYC).", "Together these used 31 vCPU-minutes."]}}